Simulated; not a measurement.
{"formula": "C28H22Cl2N4O8Re2", "space_group": "P-1", "property": "orbital make-up of the electronic states", "method": {"name": "r²SCAN+rVV10, with Löwdin's projections of the states", "program": "our DFT code", "known_error": "In our tests on 61 crystals, our DFT code and VASP agreed within 0.05 eV on a centre and 1 point on a share nine times in ten, but another choice of orbitals often changes a share by 10 to 60% of itself, and typically moves a centre by 0.1 eV, or by 0.3 for an early metal's d and 0.7 for a metal's p."}, "notes": ["Our DFT code projects the states on free atoms' orbitals, made orthogonal by Löwdin's method, and our own script averages over energy, so counts and shares are approximate.", "A shell's centre is the mean energy of the middle 80% of its filled states, over all its element's atoms, and its marks are the means around their 10% and 90% points. Its count includes its share of the bonds, so a formally empty shell has one too.", "What a shell has below the lowest energy that is counted, as in the 2s bands of N, O and F, is left out, so its count can be short.", "Energies are from the valence-band top, and states are counted down to −12 eV. A shell may have gaps between its marks, so its centre is a mean and needn't be a level. Weight in a distant band can pull a mark far out, and the centre too.", "The shares of the highest filled and the lowest empty state are means over any states that are degenerate with them. Those within 0.3 eV can differ, since a flatter band nearby can outweigh that state.", "The rest of the states lies in shells that aren't named, such as most elements' outer s, or in no orbital, as between the atoms. Most metals' empty p shells aren't projected on, so their neighbours' counts and shares take in part of that weight.", "These states are calculated without spin–orbit coupling, which would split Re 5d.", "The remaining notes are on the crystal's structure and ground state.", "In a crystal of molecules, the gap in r²SCAN+rVV10 was typically 35 to 45% narrower than by G₀W₀ in our tests."], "structure": {"cell": {"a": 7.852, "b": 8.017, "c": 12.156, "alpha": 76.85, "beta": 78.39, "gamma": 89.33}, "sites": [["N", "2i", 0.0392, 0.0069, 0.2395], ["N", "2i", 0.205, 0.1201, 0.5771], ["H", "2i", 0.119, 0.374, 0.1073], ["H", "2i", 0.1584, 0.0975, 0.0638], ["H", "2i", 0.1592, 0.7303, 0.5237], ["H", "2i", 0.304, 0.0404, 0.1589], ["H", "2i", 0.294, 0.333, 0.182], ["H", "2i", 0.301, 0.6302, 0.8724], ["H", "2i", 0.3617, 0.3236, 0.4736], ["H", "2i", 0.3799, 0.8666, 0.3447], ["H", "2i", 0.3848, 0.7872, 0.0067], ["H", "2i", 0.4172, 0.3406, 0.8654], ["H", "2i", 0.4798, 0.1683, 0.3211], ["Re", "2i", 0.1056, 0.2331, 0.7254], ["C", "2i", 0.0193, 0.8934, 0.6931], ["C", "2i", 0.023, 0.2952, 0.8687], ["C", "2i", 0.0632, 0.632, 0.3417], ["C", "2i", 0.1503, 0.956, 0.5894], ["C", "2i", 0.1723, 0.2826, 0.1711], ["C", "2i", 0.1804, 0.1008, 0.149], ["C", "2i", 0.2081, 0.8607, 0.5085], ["C", "2i", 0.2655, 0.4253, 0.6785], ["C", "2i", 0.3203, 0.1926, 0.4816], ["C", "2i", 0.3285, 0.9369, 0.4098], ["C", "2i", 0.3845, 0.1053, 0.3963], ["C", "2i", 0.3885, 0.5728, 0.9279], ["C", "2i", 0.435, 0.6612, 0.0042], ["C", "2i", 0.4534, 0.4115, 0.9237], ["O", "2i", 0.0215, 0.671, 0.0427], ["O", "2i", 0.0478, 0.2639, 0.2821], ["O", "2i", 0.1679, 0.5495, 0.3817], ["O", "2i", 0.3657, 0.5399, 0.6484], ["Cl", "2i", 0.3171, 0.0431, 0.8173]], "relaxed_in": "r²SCAN+rVV10", "starting_structure": "a measured one from the Crystallography Open Database"}, "values": {"filled_shells": {"N 2p": {"electrons_per_atom": 3.4, "centre_eV": -5.07, "lower_mark_eV": -9.2, "upper_mark_eV": -2.0}, "H 1s": {"electrons_per_atom": 0.7, "centre_eV": -5.83, "lower_mark_eV": -9.8, "upper_mark_eV": -2.7}, "Re 5d": {"electrons_per_atom": 5.7, "centre_eV": -2.27, "lower_mark_eV": -7.2, "upper_mark_eV": -0.1}, "C 2p": {"electrons_per_atom": 2.6, "centre_eV": -5.27, "lower_mark_eV": -9.1, "upper_mark_eV": -1.7}, "O 2p": {"electrons_per_atom": 4.4, "centre_eV": -5.68, "lower_mark_eV": -8.7, "upper_mark_eV": -2.0}, "Cl 3p": {"electrons_per_atom": 5.6, "centre_eV": -1.59, "lower_mark_eV": -2.7, "upper_mark_eV": -0.3}}, "shares_within_0.3_eV_of_the_valence_band_top_percent": {"Re 5d": 43, "Cl 3p": 20, "O 2p": 19, "C 2p": 14, "N 2p": 2, "H 1s": 1, "the rest": 1}, "shares_within_0.3_eV_of_the_conduction_band_bottom_percent": {"C 2p": 60, "N 2p": 28, "O 2p": 6, "Cl 3p": 1, "H 1s": 1, "Re 5d": 1, "the rest": 4}, "shares_of_the_highest_filled_state_percent": {"Re 5d": 43, "Cl 3p": 19, "O 2p": 19, "C 2p": 13, "N 2p": 3, "H 1s": 1, "the rest": 2}, "shares_of_the_lowest_empty_state_percent": {"C 2p": 58, "N 2p": 29, "O 2p": 6, "Cl 3p": 2, "Re 5d": 1, "H 1s": 1, "the rest": 4}}, "ground_state": {"method": "r²SCAN+rVV10", "program": "our DFT code", "energy_above_hull_meV_per_atom": 229, "magnetic_order": "none"}, "run_times": {"this_property": ["Our DFT code, r²SCAN+rVV10 single point with density of states (66 atoms, 48 k-points, 280-point k-mesh for the density of states): 3.6 min on 16 vCPUs (AMD EPYC)."]}}